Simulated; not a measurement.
{"formula": "SrSc2O4", "space_group": "Fd-3m", "property": "electronic permittivity and Born charges", "method": {"name": "HSE06 perturbation theory, with the ions held, on the structure from r²SCAN", "program": "dft", "known_error": "In our tests of HSE06 on 19 crystals without moments, the electronic permittivity was typically 2% from the measured one, and at worst 35% too low."}, "notes": ["The indices and the reflectance, at normal incidence, hold well below the gap and above the vibrations, and the polarisability is by Clausius and Mossotti's relation.", "Tensors have x along a and y in the plane of a and b, and a Born tensor is that of the atom at its site's listed position, with a row for each direction of the field.", "The structure's stability wasn't tested in HSE06.", "The remaining notes are on the crystal's structure and ground state.", "The gap in r²SCAN is typically 20 to 30% too narrow, by our tests."], "caution": "The crystal's structure or ground state is in some doubt; see the notes after the results.", "values": {"electronic_permittivity": 3.56, "refractive_index": 1.89, "principal_refractive_indices": [1.887, 1.887, 1.887], "birefringence": 0.0, "reflectance_below_the_gap": 0.094, "electronic_polarisability_Å3_per_formula_unit": 10.9, "electronic_permittivity_tensor": [[3.56, 0, 0], [0, 3.56, 0], [0, 0, 3.56]], "born_charges_e": [{"site": "Sr", "mean": 2.51}, {"site": "Sc", "mean": 3.57, "tensor": [[3.57, 0.73, 0.73], [0.73, 3.57, 0.73], [0.73, 0.73, 3.57]]}, {"site": "O", "mean": -2.41, "tensor": [[-2.41, 0.05, 0.05], [0.05, -2.41, 0.05], [0.05, 0.05, -2.41]]}]}, "structure": {"origin_choice": 2, "cell": {"a": 9.255}, "sites": [["Sr", "8a", 0.125, 0.125, 0.125], ["Sc", "16d", 0.5, 0.5, 0.5], ["O", "32e", 0.2701, 0.2701, 0.2701]], "relaxed_in": "r²SCAN", "starting_structure": "a calculated one from the Materials Project"}, "ground_state": {"method": "r²SCAN", "program": "dft", "energy_above_hull_meV_per_atom": 63, "magnetic_order": "none"}, "notes_on_the_results": {"notes": ["The remaining notes are on the crystal's structure and ground state.", "The crystal lies 63 meV per atom above another structure of this formula, one from the Materials Project in space group Pnma."]}, "run_times": {"this_property": ["HSE06 single point (14 atoms, 16 k-points): 10 s on 16 vCPUs (Intel Xeon).", "HSE06 DFPT permittivity and Born charges with their ground state (14 atoms, 16 k-points, further k-points of its own for the field's response): 26 s on 16 vCPUs (Intel Xeon).", "Together these used 9.6 vCPU-minutes."]}}